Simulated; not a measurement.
{"formula": "ScSe2", "space_group": "C2/m", "property": "point defect", "of": {"defect": "I on Se's site", "site": ["Se", "4i", 0.1872, 0, 0.7228]}, "method": {"name": "HSE06 supercell at one k-point, with the atoms held where r²SCAN left them after a search in PBEsol, and corrected for its size", "program": "VASP 6.6.1, with our DFT code for the band gap and the permittivities, and pydefect 0.10.1 for the correction"}, "notes": ["Charges from +1 to −1 were calculated, in a supercell of 48 atoms whose images lie 9.5 Å apart. There, at one mean-value k-point, away from Γ, VASP relaxed twelve defect structures with PBEsol, and then, with r²SCAN, the best at each charge that the defect held. A relaxation stops, often at its first step in the second functional, once it is predicted to gain under 4 meV more in the first or 8 meV in the second, and that gain is counted. One that runs out of steps may have up to 50 meV left. The size correction (after Kumagai and Oba) uses a static permittivity of 12 to 24 by axis. Of two sites it is on the one that is lowest at a charge of +1, by 0.05 eV in PBEsol. Its other charges were started only there, and on another site its levels may differ.", "Only the nearest neighbours are listed, so longer bonds may be left out.", "A shallow level's depth isn't the hybrid's own, since the model takes its mass and permittivity from the study in r²SCAN."], "caution": "The crystal's structure or ground state is in some doubt; see the notes after the results.", "values": {"host_band_gap_eV": 0.9, "stable_charges": [1, 0], "transition_levels": [{"charges": "+1/0", "above_valence_band_eV": 0.88, "below_conduction_band_eV": 0.02, "kind": "shallow donor"}]}, "structure": {"cell": {"a": 14.258, "b": 3.891, "c": 5.368, "beta": 99.61}, "sites": [["Sc", "4i", 0.1761, 0, 0.2168], ["Se", "4i", 0.1872, 0, 0.7228], ["Se", "4i", 0.459, 0, 0.7884]], "relaxed_in": "r²SCAN", "starting_structure": "a calculated one from the Alexandria database"}, "ground_state": {"method": "r²SCAN", "program": "our DFT code", "energy_above_hull_meV_per_atom": 58, "magnetic_order": "none"}, "notes_on_the_results": {"notes": ["VASP then ran HSE06 on three of the defect's structures and on the perfect cell, with the atoms held. Those are the states that were stable in r²SCAN or might become so, and the hybrid hasn't tested any other charge. The valence-band top is the perfect cell's highest level, moved by r²SCAN's step from its k-point to the true top, and the gap of 0.9 eV is HSE06's by our DFT code.", "As the Fermi level rises through the gap, the defect's charge goes from +1 to 0. (+1/0) is shallow: no deeper state of its electron was found, and a hydrogen-like model with a calculated band mass of 0.5 free-electron masses binds it by roughly 0.023 eV. No negative state was found to be stable in the gap (though the crossing (+1/−1) lies only 0.02 eV inside the conduction band).", "Counting from the valence-band top, the study from r²SCAN's energies, in the same gap, has (+1/0) shallow, about 0.023 eV from the conduction-band bottom by a hydrogen-like model.", "At a charge of +1, it has 4 Sc at 2.85 to 3.08 Å, where Se had 4 Sc at 2.68 to 2.73 Å.", "The remaining notes are on the crystal's structure and ground state.", "In r²SCAN, a gap as narrow as this crystal's is often half the real one, or less."], "on_the_method": {"known_error": "Twenty donors' levels were 0.13 eV from measured ones on average, but the eight deeper than 0.1 eV were 0.3 off and the worst 1.2."}}, "run_times": {"this_property": ["Our DFT code, r²SCAN single point (6 atoms, 72 k-points): 6 s on 4 vCPUs (AMD EPYC).", "Our DFT code, HSE06 single point with band energies (6 atoms, 135 k-points, bands at 6 k-points): 2.0 min on 16 vCPUs (AMD EPYC).", "Our DFT code, r²SCAN single point with band energies (6 atoms, 144 k-points, bands at 4 k-points): 7 s on 4 vCPUs (AMD EPYC).", "Our DFT code, r²SCAN DFPT Γ-point phonons, permittivity and Born charges with their ground state (6 atoms, 162 k-points, further k-points of its own for the field's response): 33 s on 16 vCPUs (AMD EPYC).", "pydefect, finite-size charge corrections, 13 runs: 2 to 3 s each on 4 vCPUs (AMD EPYC), summing to 30 s.", "Its runs, timed or not, include those on the perfect crystal, and the semilocal search for the defect's structures."]}}